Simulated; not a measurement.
{"formula": "Ta2V0.083Ni0.917O6", "space_group": "P4_2/mnm", "property": "random alloy", "of": {"alloy": "Ta2V1-xNixO6", "x": 0.917}, "method": {"name": "r²SCAN+U (U = 2.4 eV on Ni and 1 eV on V) on a special quasirandom cell of 108 atoms, at 0 K and without the entropy of mixing; the gap is HSE06's without spin–orbit coupling, from that cell's highest filled level to its lowest empty one", "program": "The DFT code, and icet 4.0 for the arrangement", "known_error": "In our tests on 44 magnetic insulators of 3d metals, HSE06 missed the measured gap, mostly an edge of absorption, by 0.7 eV on average, and was usually too wide."}, "notes": ["The gap is that of one small arrangement, whose outermost levels may lie on a few atoms, so it can differ in a larger cell.", "In our tests two codes' mixing energies differed by up to 1.3 meV per atom, which here would be 0.15 eV in the interaction parameter.", "r²SCAN+U can choose the wrong magnetic order for an end member, or give one to a crystal that really has none.", "The cell holds a single V atom, so it shows an isolated impurity and no clusters.", "The distances are means over each shared site's 6 nearest atoms.", "The formation energy is relative to bcc Ta, Ni's fitted energy, V's fitted energy and O₂'s fitted energy."], "caution": "Some of these results are doubtful; see the notes after them.", "structure": {"cell": {"a": 4.734, "c": 9.117}, "sites": [["Ta", "4e", 0, 0, 0.3314], [{"V": 0.083, "Ni": 0.917}, "2a", 0, 0, 0], ["O", "4f", 0.3102, 0.3102, 0], ["O", "8j", 0.297, 0.297, 0.3253]], "relaxed_in": "r²SCAN+U", "starting_structure": "one between the relaxed Ta2VO6 and NiTa2O6, both begun in the structure of Ta2VO6, which is a measured one from the Crystallography Open Database"}, "values": {"band_gap_eV": 1.62, "mixing_energy_meV_per_atom": 0.2, "interaction_parameter_eV_per_shared_site": 0.023, "formation_energy_eV_per_atom": -2.814, "net_spin_moment_μB_per_atom": null, "mean_sizes_of_spin_moments_in_atomic_spheres_μB": {"Ni": 1.71, "V": 2.12}, "density_g_per_cm3": 8.39, "volume_Å3_per_atom": 11.35, "volume_above_vegards_law_percent": 0.0, "mean_nearest_neighbour_distances_Å": {"V–O": 2.11, "Ni–O": 2.09}}, "ground_state": {"method": "r²SCAN+U", "program": "dft", "energy_above_hull_meV_per_atom": 2}, "notes_on_the_results": {"notes": ["The cell's spins were started in the antiferromagnetic order that was found for NiTa2O6. No other start was tried, so a lower state may exist, and a real alloy's spins may be disordered. The mixing energy is taken from each end member's own lowest state, which for Ta2VO6 is antiferromagnetic.", "The cell's net moment of 0.01 μB per atom doesn't count as a value, since it depends on how this one arrangement shares the atoms between the two directions of spin.", "The structure is the supercell's average, in Ta2VO6's symmetry, and the atoms lie up to 0.02 Å from its sites. A learned potential took the relaxation's first steps, and DFT finished it.", "The lowest calculated mixture of competing phases rests on the fitted energy of Ni, with which that metal's compounds are usually off by 0.1 eV for each of its atoms, and seldom by over 0.3. Alloys and other metal-rich compounds of Ni are left out in r²SCAN+U, and one of them might lower the mixture."]}, "run_times": {"this_property": ["r²SCAN+U single point, 7 runs (18 atoms): from 8 s (100 k-points, light settings) to 17 s (192 k-points, spin-polarised) on 4 vCPUs (AMD EPYC), summing to 82 s.", "r²SCAN+U single point, 6 runs (spin-polarised): from 8 s (18 atoms, 256 k-points) to 27 s (36 atoms, 64 k-points, light settings) on 16 vCPUs (AMD EPYC), summing to 93 s.", "r²SCAN+U relaxation (18 atoms, 100 k-points, spin-polarised, 6 steps): 11 s on 16 vCPUs (AMD EPYC).", "r²SCAN+U single point with band energies, 3 runs (36 atoms, spin-polarised): from 20 s (32 k-points, bands at 14 k-points) to 72 s (96 k-points, bands at 61 k-points) on 16 vCPUs (AMD EPYC), summing to 2.4 min.", "r²SCAN+U+SOC single point with band energies (36 atoms, 32 k-points, bands at 14 k-points): 4.9 min on 16 vCPUs (AMD EPYC).", "The learned potential PET-OMat, first guess at the structure, which DFT may not use (18 atoms): 9 s on 4 vCPUs (AMD EPYC).", "r²SCAN+U single point, 7 runs: from 7 s (18 atoms, 75 k-points, light settings) to 30 s (36 atoms, 32 k-points, spin-polarised, light settings) on 4 vCPUs (AMD EPYC), summing to 1.8 min.", "r²SCAN+U single point, 5 runs (spin-polarised): from 9 s (18 atoms, 192 k-points) to 7.2 min (108 atoms, 45 k-points) on 16 vCPUs (AMD EPYC), summing to 8.7 min.", "r²SCAN+U relaxation, 2 runs (spin-polarised): 7 s (18 atoms, 75 k-points, 5 steps) and 9.0 min (108 atoms, 18 k-points, 7 steps) on 16 vCPUs (AMD EPYC).", "r²SCAN+U single point with band energies, 5 runs (spin-polarised): from 62 s (36 atoms, 96 k-points, bands at 15 k-points) to 17 min (108 atoms, 45 k-points, bands at 87 k-points) on 16 vCPUs (AMD EPYC), summing to 40 min.", "The learned potential PET-OMat, relaxations of the shaken end members, with the choice of their supercell (108 atoms): 34 s on 4 vCPUs (Intel Xeon).", "icet and the learned potential PET-OMat, search for a special quasirandom structure, and its relaxation to start DFT from (108 atoms): 39 s on 4 vCPUs (Intel Xeon).", "HSE06 single point with band energies (108 atoms, 8 k-points, bands at 3 k-points, spin-polarised): 12 min on 32 vCPUs (AMD EPYC).", "Together these used 24 vCPU-hours.", "Of these, the runs added for a random alloy's supercell (methods run: r²SCAN+U, a learned potential, HSE06) used 23 vCPU-hours.", "A calculation may also rest on runs that weren't added for it.", "Its runs, timed or not, include those on its pure end members."]}}